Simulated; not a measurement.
{"formula": "HfIr2Si2", "space_group": "I4/mmm", "property": "electric field gradients and quadrupole couplings", "method": {"name": "r²SCAN", "program": "dft", "known_error": "These runs use's own PAW data, which differ from the ground state's."}, "notes": ["The gradients are for atoms at rest. Vzz is the tensor's principal value of largest size. A coupling is the size of eQVzz/h, for the isotope's tabulated quadrupole moment Q (Stone, IAEA, INDC(NDS)-0833, 2021).", "Spin–orbit coupling is left out, which can move the gradients at and beside Hf and Ir. In our tests it moved some heavy elements' by next to nothing, and Bi's in Bi₂Se₃ by over half."], "caution": "Some of these results are doubtful; see the notes after them.", "values": {"sites": {"Hf": {"Vzz_1e21_V_per_m2": -6.08, "asymmetry": 0.0, "isotope": "177Hf", "quadrupole_coupling_size_MHz": 495, "highest_NQR_line_MHz": 106}, "Ir": {"Vzz_1e21_V_per_m2": 5.03, "asymmetry": 0.0, "Vzz_axis": "along c", "isotope": "191Ir", "quadrupole_coupling_size_MHz": 99.3, "highest_NQR_line_MHz": 49.7}, "Si": {"Vzz_1e21_V_per_m2": -0.93, "asymmetry": 0.0}}}, "structure": {"cell": {"a": 3.957, "c": 9.78}, "sites": [["Hf", "2a", 0, 0, 0], ["Ir", "4d", 0, 0.5, 0.25], ["Si", "4e", 0, 0, 0.3841]], "relaxed_in": "r²SCAN", "starting_structure": "a calculated one from the Open Quantum Materials Database"}, "ground_state": {"method": "r²SCAN", "program": "dft", "energy_above_hull_meV_per_atom": 82, "magnetic_order": "none"}, "notes_on_the_results": {"notes": ["By Löwdin's projections in the DFT code, Ir's d orbitals hold 8.12 electrons, and dxy + dx²−y² − (dxz + dyz)/2 − dz² is −0.10, with z along the axis of Vzz. These counts move charge from anions to cations, so they compare only between sites with like neighbours, and to about 0.03 electron. A positive imbalance makes Vzz more positive, but uneven p orbitals, which aren't counted, often outweigh it.", "The gradient at Ir is less sure than the known error says.", "At Hf and Si, a coarser mesh of k-points may change the gradient by up to a quarter, or by 0.04 × 10²¹ V/m² where it is small."]}, "run_times": {"this_property": ["r²SCAN single point with electric field gradients (5 atoms, 5,400 k-points): 35 s on 4 vCPUs (Intel Xeon).", "r²SCAN single point with electric field gradients on a coarser k-mesh as a check (5 atoms, 3,087 k-points): 16 s on 4 vCPUs (Intel Xeon).", "r²SCAN single point (5 atoms, 1,125 k-points): 15 s on 4 vCPUs (Intel Xeon).", "Together these used 4.4 vCPU-minutes."]}}